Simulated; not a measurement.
{"property": "capture of carriers at a defect's level", "host": "α-Al₂O₃", "formula": "Al2O3", "space_group": "R-3c", "defect": "N on a site of O", "symbol": "N_O", "level": "(0/-1)", "series": ["Capture at the levels of N_O in α-Al₂O₃", "Capture at the (0/-1) level of N_O in α-Al₂O₃, alone and with a neighbouring defect", "Capture at the (0/-1) level of defects on a site of O in α-Al₂O₃", "Capture at the (0/-1) level of N on an anion's site, in several hosts"], "method": "Every value is calculated by DFT, and not measured, in our plane-wave PAW DFT code. Each is under its method's name: the screened hybrid HSE06; DD-r²SCAN, which is r²SCAN with a share of 1/ε∞ = 0.322 of unscreened exact exchange; the middle-range hybrid HISS; or plain r²SCAN, whose gap is too narrow. The cell has 190 sites, on r²SCAN's lattice, with one mean-value k-point and smooth cutoffs centred on 510 eV (HSE06 and HISS) and 540 eV (DD-r²SCAN and r²SCAN). Each charge's start came from a search of many sites, shapes and spins in r²SCAN and HSE06, on an earlier build. HSE06 relaxed those starts. To find two states that a downhill path joins, one charge's structure is then given the other charge and relaxed. Each method relaxed both states at those spins, and followed each along the line through the minima, with closed shells kept unpolarised. Lower electronic states were searched for at both minima's structures, and not at the other points. The points take a looser SCF tolerance than the default, which moved a test's energy by under 0.2 meV. Where the carrier leaves its orbital on the defect, the difference of the two curves is extended as a straight line. Levels have Kumagai and Oba's correction (Phys. Rev. B 89, 195205), and count from that method's own band edges. The ions beyond the cell are added, as a second vibration that a point charge displaces, to the relaxation energies, Huang–Rhys factors, light, barriers and cross-sections. Cross-sections follow Alkauskas, Yan and Van de Walle (Phys. Rev. B 90, 075202), on each method's anharmonic curves. All take HSE06's electron–phonon coupling with the bands within 26 meV of the edge, uncorrected for the cell's charge, and a point charge's Sommerfeld factor at HSE06's harmonic mean mass. That analysis is by our own code. There is no spin–orbit coupling, dispersion term, vibrational entropy or narrowing of the gap by vibrations.", "lab_check": {"result": "This kind missed most of the marks that were set before it was compared with measurements. Only its levels passed. The figures are HSE06's, mostly for Si, Ge and GaN, and no gate oxide or silicon nitride was checked.", "levels": "Passed in HSE06 and DD-r²SCAN, and missed in the other two. 55 of 57 were found, and missed by 0.13 eV on average (10% of the gap), and by up to 0.67. DD-r²SCAN's missed by 0.13, HISS's by 0.18 and r²SCAN's by 0.28. Differences within a host missed by 0.14 eV, which is 90% of their mean size, though those over 0.2 eV had the right sign in 93% of pairs. The only three in oxides (Ga₂O₃ and ZnO) were all about 0.4 eV too shallow (34 to 71% of their depth). HSE06's gaps of GaN and AlN are 8% too narrow, and the other hybrids' 5 to 16% too wide. Oxides' gaps may be further off.", "relaxation_energies": "Missed. 20 were too large by 0.17 eV on average (53% of the measured mean), as an offset and not a factor, and the other hybrids' were larger still. In GaN about 0.07 eV of that comes from how the measured ones are defined. Changes within a host were good to 28%, and those over 0.1 eV had the right sign in 96% of pairs. Ten phonon energies were 37% too low, largely as they leave out the ions beyond the cell.", "light": "Missed. All 16 energies were too low, by 0.45 eV on average (17%; DD-r²SCAN's missed by 12% and HISS's by 11%) and by up to 1.3 in ZnO, though changes over 0.2 eV within a host all had the right sign. Ten widths in GaN were within 11% on average, but their order was unreliable.", "cross_sections": "Missed badly. 30 of 44 got a value. The 16 that release under three times their relaxation energy were off by a median factor of 10, and by up to 10⁵. The other 14 were off by a median factor of about 6,000, and by up to 10¹⁰ or more, nearly all too low, as were all 7 at attractive centres.", "barriers": "Missed. The cross-sections' own had a value for only 11, which missed by 0.02 eV on average, or as much as their size. Of the 16 classical barriers on the curves, 8 were under 0.1 eV, and the rest were 0.12 to 2.3 eV. So a high barrier or a small cross-section here doesn't show that the real capture is slow."}, "known_error": "A random sample, of 69 levels of 25 defects, was repeated in HSE06 in a cell about twice as large, at one k-point. In gaps over 2 eV the levels moved by 0.3% of the gap on average, the relaxation energies by 1.5% of their mean and the barriers by 5% of theirs. In narrower gaps those were 1.3%, 7% and 27%, the last mostly in a few cases. Cross-sections typically moved under twofold, but at worst by over 10⁵ (in Ge). By the later, fuller set of those repeats, about one in nine distances between the minima, and one in seven Huang–Rhys factors, moved by 10% or more. Searching 26 crossings in all coordinates changed their barriers by about 20% of their mean, and lowered 5 by over 0.1 eV. In a small cell, VASP's HSE06 repeated 172 sums of the two relaxation energies to 0.3% of their mean in the wider gaps, and to 0.5% in the narrower. In one more it ended in another electronic state, and was 55% higher. A barrier that rests on an extended curve is rough. Searching 61 defects again, with three times the random moves, found a lower state at 7 of their 183 stable charges (4%).", "definitions": "Q is the mass-weighted distance along the straight line from the higher charge's minimum (x = 0) to the lower's (x = 1). A charge's relaxation energy is its energy at the other's structure above its own minimum. Its phonon energy is from the cell's curvature along Q about that minimum, and its Huang–Rhys factor counts the phonons in its relaxation. A barrier on the curves is the least classical energy at which the two states meet, with the carrier at its band's edge. Tunnelling or a crossing off the line can make a real activation energy far lower, and a repulsive centre's field adds to it. Marcus's is (released − λ)²/4λ, for the mean relaxation energy λ, where the two are within twofold. A capture is inverted if it releases more than the final charge's relaxation energy. Light's energies are vertical ones, between the level and that band's edge. They're given where they lie in the gap and both charges keep the carrier on the defect, and don't show that it glows. A width is at half height, for a Gaussian. It takes one vibration along the line for all those in the cell, and so is narrower than they would give wherever soft and stiff ones both take part. A cross-section is for direct capture by many phonons alone, into one final structure, and is the coefficient over √(3kT/m), with the density-of-states mass. It leaves out capture through excited or hydrogen-like states, other vibrations, Auger capture and light, so a real one can be far larger. The carrier is taken to be in its band, though many oxides trap holes by themselves. A host's atom between the sites, with an empty site beside it, has sometimes just swung aside by about 1 Å, with its bonds whole. A small v is a vacancy.", "band_gap_eV": {"HSE06": 8.11, "DD-r²SCAN": 10.15, "HISS": 9.45, "r²SCAN": 7.15}, "level_above_valence_band_eV": {"HSE06": 2.93, "DD-r²SCAN": 4.12, "HISS": 3.62, "r²SCAN": 2.22}, "distance_between_the_minima_u½Å": {"HSE06": 1.45, "DD-r²SCAN": 1.5, "HISS": 1.5, "r²SCAN": 1.42}, "longest_move_of_an_atom_Å": {"HSE06": 0.12, "DD-r²SCAN": 0.13, "HISS": 0.13, "r²SCAN": 0.12}, "part_of_each_relaxation_energy_from_ions_beyond_the_cell_eV": 0.39, "states": [{"charge": 0, "net_spin_μB": 1, "structure_in_HSE06": "One N lies on a 4-fold site of O, with 4 Al at 1.89 to 2.02 Å.", "relaxation_energy_eV": {"HSE06": 1.47, "DD-r²SCAN": 1.59, "HISS": 1.6, "r²SCAN": 1.38}, "phonon_energy_meV": {"HSE06": 65, "DD-r²SCAN": 66, "HISS": 66, "r²SCAN": 65}, "Huang_Rhys_factor": {"HSE06": 20.0, "DD-r²SCAN": 22.0, "HISS": 22.0, "r²SCAN": 19.0}}, {"charge": -1, "net_spin_μB": 0, "structure_in_HSE06": "One N lies on a 4-fold site of O, with 4 Al at 1.82 to 1.89 Å.", "relaxation_energy_eV": {"HSE06": 1.52, "DD-r²SCAN": 1.61, "HISS": 1.62, "r²SCAN": 1.47}, "phonon_energy_meV": {"HSE06": 68, "DD-r²SCAN": 69, "HISS": 69, "r²SCAN": 68}, "Huang_Rhys_factor": {"HSE06": 20.0, "DD-r²SCAN": 21.0, "HISS": 21.0, "r²SCAN": 19.0}}], "electron_capture": {"reaction": "N_O(0) + e⁻ → N_O(-1)", "centre": "neutral", "energy_released_eV": {"HSE06": 5.18, "DD-r²SCAN": 6.03, "HISS": 5.83, "r²SCAN": 4.94}, "barrier_on_the_curves_eV": {"DD-r²SCAN": "over 2.5", "HISS": "over 2.5"}, "Marcus's_barrier_eV": {"HSE06": 2.28, "DD-r²SCAN": "over 2.5", "HISS": "over 2.5", "r²SCAN": 2.15}, "emitted_light_eV": {"HSE06": 3.67, "DD-r²SCAN": 4.42, "HISS": 4.21, "r²SCAN": 3.46}, "its_width_at_0_K_eV": {"HSE06": 0.8, "DD-r²SCAN": 0.82, "HISS": 0.83, "r²SCAN": 0.8}, "absorbed_light_that_frees_the_carrier_eV": {"HSE06": 6.66, "DD-r²SCAN": 7.62, "HISS": 7.43, "r²SCAN": 6.32}, "doubts_on_the_cross_section": "In HSE06 the capture releases over three times its relaxation energy, where one vibration gives far too little, and other routes usually take over. The coupling along the line is very weak, as it is where symmetry forbids it, so other vibrations, or a band just past the edge, may carry the capture.", "direct_multiphonon_cross_section_at_300_K_cm²": {"HSE06": "under 1e-24", "DD-r²SCAN": "under 1e-24", "HISS": "under 1e-24", "r²SCAN": "under 1e-24"}, "in_HSE06": {"coupling_eV_per_u½Å": 0.0, "coupling_taken_at": "N_O(-1)", "Sommerfeld_factor_at_300_K": 1.0}}, "hole_capture": {"reaction": "N_O(-1) + h⁺ → N_O(0)", "centre": "attractive", "energy_released_eV": {"HSE06": 2.93, "DD-r²SCAN": 4.12, "HISS": 3.62, "r²SCAN": 2.22}, "barrier_rests_on_an_extended_curve_in": "HSE06, DD-r²SCAN and r²SCAN", "Marcus's_barrier_eV": {"HSE06": 0.34, "DD-r²SCAN": 0.99, "HISS": 0.63, "r²SCAN": 0.11}, "emitted_light_eV": {"HSE06": 1.46, "DD-r²SCAN": 2.53, "HISS": 2.02, "r²SCAN": 0.83}, "its_width_at_0_K_eV": {"HSE06": 0.78, "DD-r²SCAN": 0.82, "HISS": 0.82}, "absorbed_light_that_frees_the_carrier_eV": {"HSE06": 4.45, "DD-r²SCAN": 5.73, "HISS": 5.24, "r²SCAN": 3.69}, "doubts_on_the_cross_section": "An attractive centre often captures much faster through its hydrogen-like states.", "direct_multiphonon_cross_section_at_300_K_cm²": {"HSE06": 4.1e-18, "DD-r²SCAN": 2.2e-22, "HISS": 5.7e-20, "r²SCAN": 2.7e-16}, "its_range_among_the_hybrids_in_decades": 4.3, "in_HSE06": {"coupling_eV_per_u½Å": 0.0068, "coupling_taken_at": "N_O(0)", "Sommerfeld_factor_at_300_K": 15.0, "coefficient_at_300_K_cm³_per_s": 3.3e-11, "cross_section_cm²": {"150 K": 5.5e-18, "450 K": 5.6e-18}, "its_activation_energy_near_300_K_eV": 0.01}}, "agreement_between_methods": {"the_level_lies": {"in the gap's lower half": "HSE06, DD-r²SCAN, HISS and r²SCAN"}, "the_lower_barrier_on_the_curves_is": {"the hole's": "HSE06, DD-r²SCAN, HISS and r²SCAN"}, "the_electron's_capture_is": {"inverted": "HSE06, DD-r²SCAN, HISS and r²SCAN"}, "the_hole's_capture_is": {"inverted": "HSE06, DD-r²SCAN, HISS and r²SCAN"}, "range_of_λ_among_the_hybrids_as_percent_of_its_mean": 7}, "atoms_in_HSE06": {"orbital_that_takes_the_carrier": "By Löwdin's projections at x = 0.5 and one k-point, which can make like atoms differ, it has 72% on N1 (mostly p), and 0% on the half of the atoms that is furthest from the defect.", "bonds_and_near_distances_that_change_most_Å_from_0_to_-1": ["Al4–N1 2.021 → 1.889", "Al3–N1 2.021 → 1.889", "Al1–O3 1.928 → 2.030", "Al2–O4 1.928 → 2.030", "O1–Al6 2.017 → 1.924", "Al5–O2 2.015 → 1.924"], "columns": "atom | place at x = 0, in Å from the defect's middle | move to x = 1, in Å | moments at x = 0 and 1, in μB | Bader charges likewise", "nearest_atoms": ["N1 | 0.00 0.00 0.00 | -0.04 0.06 0.00 | 0.70 0.00 | -1.72 -2.42", "Al1 | -0.75 -1.50 -0.88 | 0.02 0.08 0.09 | 0.03 0.00 | 2.57 2.57", "Al2 | 1.67 -0.10 0.89 | -0.08 0.03 -0.09 | 0.03 0.00 | 2.57 2.57", "Al3 | -0.71 1.35 1.32 | 0.00 -0.09 -0.03 | 0.03 0.00 | 2.58 2.57", "Al4 | -0.81 1.29 -1.32 | 0.08 -0.04 0.03 | 0.03 0.00 | 2.58 2.57", "O1 | -1.64 -0.07 2.13 | -0.07 -0.01 0.07 | 0.04 0.00 | -1.71 -1.73", "O2 | 0.88 1.39 -2.13 | 0.04 0.05 -0.07 | 0.04 0.00 | -1.71 -1.73", "O3 | -1.49 -2.72 -2.18 | 0.01 0.00 0.01 | 0.00 0.00 | -1.73 -1.73", "O4 | 3.10 -0.07 2.18 | -0.01 -0.01 -0.01 | 0.00 0.00 | -1.73 -1.72", "Al5 | 1.63 2.67 -3.48 | 0.01 0.00 -0.01 | 0.00 0.00 | 2.59 2.59", "Al6 | -3.13 -0.07 3.48 | 0.00 -0.01 0.01 | 0.00 0.00 | 2.59 2.59"]}, "curves_in_HSE06": {"columns": "x | Q in u½Å | the cell's energy in eV above its own minimum, of N_O(0) | of N_O(-1). Brackets mark a point that the curve leaves out, as one charge's electrons are changing their state there or before it, and a dash one that wasn't obtained.", "points": ["-1.58 | -2.28 | 2.599 | 7.003", "-1.15 | -1.67 | 1.398 | 4.972", "-0.75 | -1.09 | 0.598 | 3.345", "-0.36 | -0.52 | 0.139 | 2.051", "0.00 | 0.00 | 0.000 | 1.123", "0.25 | 0.36 | 0.067 | 0.639", "0.50 | 0.72 | 0.268 | 0.287", "0.75 | 1.09 | 0.605 | 0.073", "1.00 | 1.45 | 1.076 | 0.000", "1.35 | 1.95 | 1.948 | 0.145", "1.71 | 2.47 | (3.048) | 0.607", "2.06 | 2.99 | (4.073) | 1.408", "2.43 | 3.53 | – | 2.610"]}, "host_crystal": {"primitive_cell_Å": ["-4.7596 0.0000 0.0000", "2.3798 -4.1219 0.0000", "-2.3798 1.3740 4.3321"], "supercell_matrix": [[-2, -3, -1], [0, 2, -1], [3, 0, -1]], "nearest_image_Å": 12.7, "means_over_directions_in_r²SCAN": {"optical_permittivity": 3.1, "static_permittivity": 10.1, "mean_longitudinal_optical_phonon_meV": 108}, "masses_of_one_band_and_valley_in_HSE06": {"electron": {"density_of_states": 0.38, "harmonic_mean": 0.38}, "hole": {"density_of_states": 2.1, "harmonic_mean": 0.9}}}, "run_times": ["HSE06 relaxation and search for lower electronic states in our DFT code (190 atoms): 23 s on one H200.", "HSE06 relaxation and search for lower electronic states in our DFT code, 2 runs (190 atoms): 18 to 29 s each on one H100.", "HSE06 in our DFT code: both charges' relaxations, the points of both curves, and the searches for lower electronic states (190 atoms): 134 s on one H100.", "HSE06 relaxation of the perfect supercell, and band edges in the primitive cell, in our DFT code (190 atoms): 22 s on one H200.", "HSE06 electron–phonon couplings with the band edges in our DFT code (190 atoms): 112 s on one H100.", "DD-r²SCAN in our DFT code: both charges' relaxations, the points of both curves, and the searches for lower electronic states (190 atoms): 196 s on one H100.", "DD-r²SCAN relaxation of the perfect supercell, and band edges in the primitive cell, in our DFT code (190 atoms): 14 s on one H200.", "HISS in our DFT code: both charges' relaxations, the points of both curves, and the searches for lower electronic states (190 atoms): 202 s on one H100.", "HISS relaxation of the perfect supercell, and band edges in the primitive cell, in our DFT code (190 atoms): 28 s on one H200.", "r²SCAN in our DFT code: both charges' relaxations, the points of both curves, and the searches for lower electronic states (190 atoms): 542 s on 32 vCPUs (AMD EPYC 9755).", "r²SCAN relaxation of the perfect supercell, and band edges in the primitive cell, in our DFT code (190 atoms): 12 s on 32 vCPUs (AMD EPYC)."]}